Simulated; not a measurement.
{"formula": "GaPoI", "space_group": "Pnnm", "property": "Bader charges", "method": {"name": "r²SCAN+rVV10, with Bader's analysis of the density", "program": "our DFT code", "known_error": "In our tests on over 100 crystals, our DFT code's and VASP's mean charges of an element differed by 0.01 e in the median, and by about 0.3 e at most, in perchlorates, where our DFT code's match a calculation with all the electrons."}, "notes": ["A Bader charge is not an oxidation state: in a salt it's usually smaller, and in an alloy it also counts how the atoms share the space.", "Our own script averages the atoms' charges, and gives any maximum of the density on a bond between two like atoms of a non-metal or metalloid to those atoms.", "The values leave out spin–orbit coupling.", "The remaining notes are on the crystal's structure and ground state.", "Nearly all the compounds of Po from which the hull is built are copies of like elements' compounds, so a missing competing phase is likelier than usual.", "Without spin–orbit coupling, the gap in r²SCAN+rVV10 of a compound of Pb, Bi or Po can be far wider than the real one, as it is in PbTe and Bi₂Te₃.", "With spin–orbit coupling a gap in r²SCAN+rVV10 is usually too narrow, so it needn't be nearer the real one than the gap without."], "structure": {"cell": {"a": 6.268, "b": 16.116, "c": 4.241}, "sites": [["Ga", "4g", 0.01, 0.1964, 0], ["Po", "4g", 0.2447, 0.339, 0], ["I", "4g", 0.2698, 0.0728, 0]], "relaxed_in": "r²SCAN+rVV10", "starting_structure": "a guess, made by putting other elements into another crystal's structure, with its cell estimated from like compounds, by learned potentials and a fit to DFT's volumes"}, "values": {"mean_charges_e": {"Ga": 0.6, "Po": -0.15, "I": -0.45}, "mean_basin_volumes_Å3": {"Ga": 19.4, "Po": 40.9, "I": 46.8}}, "ground_state": {"method": "r²SCAN+rVV10", "program": "our DFT code", "energy_above_hull_meV_per_atom": 0, "magnetic_order": "none"}, "run_times": {"this_property": ["Our DFT code, r²SCAN+rVV10 single point with Bader charges (12 atoms, 100 k-points): 90 s on 4 vCPUs (Intel Xeon)."]}}